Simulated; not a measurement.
{"material": "amorphous P₁₀Te₉₀", "family": "selector and phase-change alloys", "design": {"base": "Te", "second": "P", "second_percent": 10, "third": null, "third_percent": 0, "fourth": null, "fourth_percent": 0}, "nominal_atomic_percent": {"P": 10.0, "Te": 90.0}, "method": "One cell of this glass, which learned potentials quenched from the melt and DFT then relaxed. One cell's values scatter about the glass's. The melts were cooled under a load, which was chosen to bring six trial glasses near their measured densities. So fast a quench leaves more disorder than a real glass has, and the composition may really crystallise or unmix. VASP then calculated the cells in r²SCAN+rVV10 at one k-point, without spin. A cell counts as relaxed if no force is over 0.15 eV/Å. A learned potential proposes how the ions follow a strain or a field, and directions in which it slides are pinned. That can leave one cell's modulus a fifth too high. The moduli are Voigt's averages, an upper bound. Neighbours are counted within 0.4 Å of the sum of their covalent radii but not across four-membered rings, and their means are over the atoms. The mean bond length averages each kind of bond's median. The formation energy is from the elements' crystals and molecules, whose runs had their own cutoff and k-meshes, with no correction. The electrons' responses are plain r²SCAN's. The spectrum is of independent electrons on a finer mesh, with the empty bands raised by HSE06's shift. Tauc's line is fitted where α is 100,000 to 400,000 per cm. The index is at 1550 nm, from that spectrum alone. The index leaves out the defects' absorption, below the Tauc gap or under 0.25 eV in r²SCAN. A nearly gapless cell's index can be a fifth from the others'.", "check_against_measurements": {"summary": "Against measurements on chalcogenide films and glasses, this method's mean error, and its root-mean-square error in a change, were: density 3% low and 4% (32 cases, and 1 with no value); Young's modulus 14% low and 20% (32 cases); index 7% high and 11% (18 cases); dielectric constant κ 4% high and 24% (8 cases, and 2 with no value); Tauc gap 22% low and 29% (27 cases). Over amorphous materials of all sorts, they were 1% high and 2% for 50 bond lengths, and 1% high and 13% for 53 coordination numbers. Between like materials the Tauc gap did no better than predicting no change. There were too few cases to judge dielectric constant κ. No formation energy or thermal conductivity was compared.", "properties": {"density": {"bar": "met", "least_change_taken_as_resolved": "10%"}, "Young's modulus": {"bar": "missed, with an error in a change of 20%, against a bar of 13% and 44% for predicting no change", "least_change_taken_as_resolved": "22%"}, "refractive index": {"bar": "missed, with an error in a change of 11%, against a bar of 3.5% and 22% for predicting no change", "least_change_taken_as_resolved": "13%"}, "mean bond length": {"bar": "missed, with an error in a change of 2.7% among films, against a bar of 2% and 22% for predicting no change", "least_change_taken_as_resolved": "4%"}, "mean coordination number": {"bar": "missed, with an error in a change of 13% (15% among films), against a bar of 10% and 69% for predicting no change", "least_change_taken_as_resolved": "17%"}}, "failed": {"Tauc gap, between like materials": "an error in a change of 29%, against a bar of 9% and 24% for predicting no change"}}, "atoms_in_the_cell": {"P": 10, "Te": 90}, "density_g_per_cm3": 5.582, "youngs_modulus_gpa": 20.673, "mean_coordination": 2.38, "mean_bond_length_angstrom": 2.783, "formation_energy_ev_per_atom": 0.138, "refractive_index": 5.235, "bulk_modulus_gpa": 17.54, "shear_modulus_gpa": 7.929, "hse06_gap_between_levels_at_gamma_ev": 0.321, "failures": ["It gave no response to a field. Its gap in r²SCAN is under 0.25 eV, which is too narrow for a finite field."], "structure_from_the_learned_potential": {"cubic_cell_side_angstrom": 14.989, "positions_angstrom": {"P": [[5.553, 8.613, 2.387], [3.673, 3.252, 2.474], [4.447, 5.02, 3.636], [7.011, 6.998, 2.988], [6.143, 5.129, 2.207], [3.07, 4.806, 0.891], [2.916, 6.296, 2.568], [5.051, 5.75, 0.362], [14.752, 9.501, 9.386], [4.056, 7.565, 1.182]], "Te": [[11.103, 8.292, 2.665], [14.033, 8.475, 11.619], [13.887, 5.876, 4.571], [14.666, 3.046, 7.745], [11.859, 4.582, 6.073], [2.086, 0.22, 11.931], [2.846, 11.192, 7.921], [7.753, 3.707, 4.993], [14.753, 6.2, 0.238], [8.153, 13.379, 14.249], [2.1, 6.047, 13.354], [1.413, 14.742, 2.989], [11.506, 7.637, 9.93], [10.336, 1.744, 7.688], [10.896, 4.643, 13.239], [1.445, 12.09, 1.989], [9.548, 12.727, 1.558], [5.331, 10.669, 6.013], [0.6, 6.013, 7.266], [8.731, 7.734, 12.191], [8.153, 4.96, 13.231], [5.667, 7.625, 11.985], [14.211, 13.984, 6.151], [4.483, 7.999, 5.842], [0.192, 9.337, 0.568], [13.913, 3.369, 12.051], [1.391, 3.111, 3.603], [2.269, 3.102, 12.754], [7.937, 9.742, 9.154], [7.459, 13.069, 3.416], [14.352, 12.695, 13.687], [13.212, 8.258, 7.807], [5.335, 13.975, 5.761], [5.023, 2.495, 13.558], [1.714, 12.161, 12.423], [11.236, 7.517, 13.692], [13.352, 11.907, 3.05], [2.576, 2.06, 6.253], [12.632, 1.918, 3.902], [5.048, 14.018, 9.097], [10.93, 11.415, 4.502], [12.377, 5.826, 2.095], [5.453, 10.671, 11.734], [11.011, 13.443, 6.342], [2.562, 8.715, 9.377], [14.752, 3.43, 1.016], [7.622, 1.137, 7.797], [5.671, 3.218, 10.724], [8.624, 10.782, 12.944], [5.151, 7.612, 9.268], [11.244, 14.773, 13.251], [5.148, 1.353, 4.212], [13.988, 11.884, 9.382], [13.93, 0.53, 12.404], [11.066, 10.511, 14.295], [4.658, 10.941, 14.435], [1.529, 9.296, 13.063], [13.836, 0.351, 8.509], [7.925, 1.314, 10.999], [12.887, 4.286, 9.603], [9.59, 5.775, 4.836], [2.27, 0.072, 9.202], [10.335, 2.792, 10.336], [6.717, 4.237, 8.032], [9.725, 13.307, 10.018], [2.837, 3.978, 9.955], [10.269, 0.561, 4.465], [7.894, 13.251, 7.925], [4.223, 12.335, 2.341], [7.802, 10.461, 4.526], [8.02, 2.031, 13.803], [13.951, 9.231, 3.581], [3.189, 4.923, 7.017], [10.582, 10.683, 9.349], [12.441, 11.609, 11.822], [8.583, 7.893, 7.13], [4.578, 14.353, 0.356], [9.062, 2.748, 2.631], [9.003, 5.639, 8.793], [5.452, 13.618, 11.784], [0.808, 10.411, 6.2], [11.217, 1.593, 0.283], [6.828, 9.347, 0.32], [2.063, 8.503, 4.526], [6.828, 1.048, 1.95], [8.85, 7.144, 1.233], [2.078, 14.068, 5.967], [1.078, 6.166, 10.637], [2.196, 0.817, 0.469], [13.306, 0.312, 1.724]]}}, "structure_relaxed_by_dft": {"cubic_cell_side_angstrom": 15.195, "positions_angstrom": {"P": [[5.467, 8.814, 2.208], [3.629, 3.569, 2.767], [4.278, 5.472, 3.74], [6.977, 7.323, 3.057], [6.127, 5.373, 2.489], [3.247, 4.742, 0.898], [2.816, 6.47, 2.336], [5.251, 5.74, 0.496], [15.093, 9.639, 9.732], [4.123, 7.603, 0.958]], "Te": [[11.047, 8.473, 2.755], [14.302, 8.53, 11.865], [13.796, 5.92, 4.614], [14.935, 3.092, 7.875], [11.89, 4.519, 6.194], [2.288, 0.146, 11.6], [2.772, 11.251, 8.029], [7.706, 3.814, 5.252], [15.152, 6.177, 15.044], [8.32, 13.56, 14.498], [2.181, 5.712, 13.433], [1.32, 15.012, 3.067], [11.903, 7.54, 10.054], [10.559, 1.87, 7.912], [10.792, 4.677, 13.693], [1.169, 12.313, 1.706], [9.627, 12.957, 1.641], [5.52, 10.778, 6.131], [0.946, 6.199, 7.509], [8.623, 7.778, 12.306], [8.121, 5.287, 13.468], [5.646, 7.597, 12.02], [14.349, 14.106, 6.049], [4.502, 8.227, 5.781], [0.32, 9.534, 0.732], [14.049, 3.483, 12.213], [1.266, 3.595, 3.668], [2.204, 2.708, 12.924], [8.038, 9.682, 9.392], [7.351, 13.135, 3.312], [14.503, 12.962, 13.819], [13.722, 8.331, 8.041], [5.223, 14.268, 5.677], [5.115, 2.254, 13.81], [1.64, 12.231, 12.624], [11.317, 7.543, 13.768], [13.557, 12.215, 3.285], [2.612, 2.502, 6.181], [12.656, 2.151, 4.071], [5.405, 14.036, 8.972], [11.076, 11.617, 4.63], [12.503, 6.14, 2.182], [5.483, 10.93, 11.783], [11.31, 13.707, 6.472], [2.667, 8.96, 9.68], [14.996, 3.579, 1.045], [7.878, 1.095, 8.083], [5.831, 3.072, 10.985], [8.985, 11.103, 13.055], [5.201, 7.677, 9.285], [11.486, 15.124, 13.439], [4.905, 1.555, 4.214], [14.166, 12.002, 9.634], [14.111, 0.68, 12.551], [11.154, 10.492, 14.538], [4.669, 11.153, 14.525], [1.551, 9.497, 13.266], [14.658, 0.276, 8.418], [8.14, 1.324, 11.374], [13.113, 4.343, 9.702], [9.615, 5.771, 4.993], [2.577, 15.142, 8.774], [10.546, 2.887, 10.587], [6.966, 4.128, 8.35], [9.95, 13.265, 10.056], [2.929, 3.791, 10.198], [10.331, 0.746, 4.504], [8.466, 13.409, 7.753], [3.952, 12.375, 2.232], [7.869, 10.646, 4.543], [7.976, 1.789, 14.213], [14.202, 9.523, 3.554], [3.482, 4.866, 7.383], [10.721, 10.553, 9.609], [12.618, 11.79, 11.948], [8.717, 7.855, 7.339], [4.47, 14.591, 0.385], [8.86, 2.698, 2.827], [9.25, 5.658, 9.02], [5.48, 13.769, 11.74], [0.734, 10.414, 6.268], [11.355, 1.554, 0.427], [6.845, 9.57, 0.217], [2.143, 8.861, 4.42], [6.683, 1.011, 1.972], [8.847, 7.322, 1.338], [2.469, 13.877, 5.941], [1.21, 6.059, 10.637], [2.295, 1.13, 0.789], [13.611, 0.542, 1.902]]}}, "run_times": ["melt and quench on a learned NEP in LAMMPS, and an anneal on PET-MAD-S 1.6, 6 runs (100 atoms): 1,084 to 1,368 s each on 4 vCPUs (AMD EPYC).", "r²SCAN+rVV10 relaxation in VASP, 6 runs (100 atoms): 1,419 to 3,103 s each on 16 vCPUs (AMD EPYC, Intel Xeon).", "a step, with no result, 4 runs: 63 to 153 s each on 16 vCPUs (AMD EPYC, Intel Xeon).", "r²SCAN+rVV10 elastic constants in VASP, 5 runs (100 atoms): 1,544 to 4,455 s each on 16 vCPUs (AMD EPYC).", "HSE06 levels in VASP, 4 runs (100 atoms): 204 to 353 s each on 16 vCPUs (AMD EPYC, Intel Xeon).", "r²SCAN optical spectrum in VASP, 4 runs (100 atoms): 507 to 1,051 s each on 16 vCPUs (AMD EPYC, Intel Xeon).", "r²SCAN+rVV10 elastic constants in VASP, with no result: 325 s on 16 vCPUs (AMD EPYC)."]}